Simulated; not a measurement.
{"formula": "NaBaAlS3", "space_group": "Pnma", "property": "effective masses", "method": {"name": "r²SCAN without spin–orbit coupling or phonons, as the bare bands' conductivity masses, averaged over each edge's carriers at 300 K", "program": "The DFT code and BoltzTraP2 26.3.1", "known_error": "In our tests against HSE06 with spin–orbit coupling, r²SCAN's mean masses were 8% off for the electrons of 12 semiconductors and 13% off for the holes of nine, which were mostly too light."}, "notes": ["A carrier's mass is the harmonic mean over directions.", "The distance to the next band is the least at one k-point, among the states within 0.1 eV of the edge.", "Values are capped at 50 mₑ. A heavier mass is only rough, and the interpolation's noise can make it far too light.", "The remaining notes are on the crystal's structure and ground state.", "The gap in r²SCAN is typically 20 to 30% too narrow, by our tests."], "caution": "The crystal's structure or ground state is in some doubt; see the notes after the results.", "structure": {"cell": {"a": 19.763, "b": 8.845, "c": 6.887}, "sites": [["Na", "4a", 0, 0, 0], ["Na", "4c", 0.102, 0.25, 0.3246], ["Ba", "8d", 0.169, 0.5104, 0.7361], ["Al", "4c", 0.3133, 0.25, 0.749], ["Al", "4c", 0.457, 0.25, 0.8924], ["S", "4c", 0.0572, 0.25, 0.7518], ["S", "4c", 0.2422, 0.25, 0.9973], ["S", "4c", 0.2488, 0.25, 0.4878], ["S", "4c", 0.4543, 0.25, 0.2169], ["S", "8d", 0.1108, 0.5575, 0.2697]], "relaxed_in": "r²SCAN", "starting_structure": "a measured one from the Crystallography Open Database"}, "values": {"electron_mass_mₑ": 0.66, "electron_masses_by_direction_mₑ": {"along b": 0.46, "along c": 0.68, "along a": 1.1}, "electron_density_of_states_mass_mₑ": 0.68, "effective_density_of_conduction_states_at_300_K_per_cm3": 1.4e+19, "conduction_bottom_at": "Γ", "distance_to_the_next_conduction_band_eV": 0.0, "hole_mass_mₑ": 0.84, "hole_masses_by_direction_mₑ": {"along c": 0.31, "along b": 2.8, "along a": "over 50"}, "hole_density_of_states_mass_mₑ": 2.4, "effective_density_of_valence_states_at_300_K_per_cm3": 9.2e+19, "valence_top_at": "Γ", "distance_to_the_next_valence_band_eV": 0.0}, "ground_state": {"method": "r²SCAN", "program": "dft", "energy_above_hull_meV_per_atom": 0, "magnetic_order": "none"}, "notes_on_the_results": {"notes": ["Holes, whose edge lies at Γ: 0.31 mₑ along c, 2.83 along b and 1600 along a, with a harmonic mean of 0.84. Their density-of-states mass, with all bands and valleys, is 2.37 mₑ. Two bands meet at the edge, to within 5 meV.", "The remaining notes are on the crystal's structure and ground state.", "The crystal's relaxation moved far from the starting structure."]}, "run_times": {"this_property": ["r²SCAN single point with band energies, 6 runs (48 atoms, 8 k-points): from 20 s (bands at 16 k-points) to 2.3 min (bands at 320 k-points) on 16 vCPUs (AMD EPYC), summing to 7.4 min.", "BoltzTraP2, band interpolation and Boltzmann transport (48 atoms, 6 bands, 218 irreducible k-points): 5 s on 4 vCPUs (AMD EPYC).", "Together these used 2.0 vCPU-hours."]}}